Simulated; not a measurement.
{"title": "A matched pair for the selective deposition of Mo: Mo(NtBu)₂(NMe₂)₂, with Si(nPr)(OMe)₃ as the inhibitor, on Mo(110) and on Si₃N₄", "precursor": "Mo(NtBu)₂(NMe₂)₂ [bis(tert-butylimido)bis(dimethylamido)molybdenum]", "inhibitor": "Si(nPr)(OMe)₃ [trimethoxy(propyl)silane]", "co-reactant": "H₂ [hydrogen]", "series": ["Selective deposition: each precursor, after Si(nPr)(OMe)₃ [trimethoxy(propyl)silane], on two surfaces. The first is bare Mo(110), and the second is amorphous Si₃N₄ with 4.3 NH₂ and 4.3 NH per nm²", "Selective deposition: Mo(NtBu)₂(NMe₂)₂ [bis(tert-butylimido)bis(dimethylamido)molybdenum], after each inhibitor, on two surfaces. The first is bare Mo(110), and the second is amorphous Si₃N₄ with 4.3 NH₂ and 4.3 NH per nm²"], "method": "Plane-wave PAW DFT, on periodic slabs. Learned potentials quenched any glass and proposed the poses and paths, and r²SCAN+rVV10 refined the lowest, so it gives the structures, bond lengths and charges. The other functionals' energies are single points on those structures, with hybrids only where the slab has a gap. A lower pose or path may exist, and only a few sorts of first reaction were searched. On a layer those were up to three sorts at what is left of the surface, and one attack on the inhibitor.", "known_errors": "Such calculations failed our test of whether they predict a measured selectivity. A kinetic rule, which we fixed beforehand, turned their energies into a call of growth on one surface, on the other, or with no selectivity. It was right for 22 of 50 published cases (44%), where always saying “no selectivity” is right for 25. Of the 25 selective cases it got 6 and had 3 backwards, and it called 9 of the other 25 selective. Where all the functionals agreed it was right for 19 of 38. On 24 further cases it got 11, as does that same guess. This tests the slabs, the energies and that rule together, and says nothing of any one energy's accuracy. The simpler comparisons of rates that are given here weren't tested themselves, and neither they nor the methods' agreement should be read as a forecast of whether or where a film grows. Each surface is one small, ideal patch, which is taken to stay as it is. A rate is that of the most reactive site that was found, however scarce, so a face with few such sites can seem as reactive as one with many. Steps, grain boundaries, dirt, later reactions, the precursor's decomposition in the gas and the growth of nuclei are left out, so a ratio of first steps' rates isn't a film's selectivity. This method's transition states missed our check against measurements: r²SCAN+rVV10 put 18 of 19, mostly of small molecules on silicon and metals, lower against the gas than experiments do, and was off by 0.38 eV on average (76% of their mean size, or 3.7 decades in a rate at 250 °C), and rev-vdW-DF2 by 0.30 eV (59%). A second check judged r²SCAN+rVV10's mean errors by pass marks that we fixed beforehand. Its measurements are mostly of small molecules, and its desorptions mostly of weakly bound ones, near 200 K. The 55 free-energy barriers to desorption from metals were 22% off, mostly too high, which passes, but is no better than guessing one value for all (rev-vdW-DF2 was 30% off, mostly too low, and misses). Without Au and Ag r²SCAN+rVV10's error is 32%, which would miss. The 31 on bare oxides and graphite were 18% off, which passes (rev-vdW-DF2 was 29% off, and misses). The 20 prefactors of desorption were 1.5 decades off, mostly too high, which only just passes, but is no better than guessing one value for all. The 16 free-energy barriers to a first reaction on metals were 26% off, mostly too low, which misses (rev-vdW-DF2 was 26% off, mostly too low, and misses). The 14 free-energy barriers to a layer's decomposition on metals were 51% off, mostly too high, which misses, and is no better than guessing one value for all (rev-vdW-DF2 was 50% off, and misses). The worst was four times too high, in a perfect layer that left its fragments no free site, and 3 more layers gave no value. The 10 chances that a precursor reacts at a collision were 4.2 decades off, too high in 8, which misses, and is no better than guessing one value for all (rev-vdW-DF2 was 4.0 decades off, too high in 8, and misses). About half of those references are our estimates from the dose that saturates a face, whereas the calculation is for its best site. The 12 chances that H₂ or CH₄ reacts at a collision with a metal were 1.6 decades off, too high in 12, which passes (rev-vdW-DF2 was 1.0 decades off, too high in 10, and passes). The 43 full layers' densities were 27% off, which misses. On metals the outcome was right for 42 of 43 molecules that react on heating, and 18 of 27 that leave whole, which misses. Another 5 of its slowest cases hadn't ended. No rate was checked for a precursor of Mo, Ru or Hf, on a native oxide, or for any precursor on a layer. The Si₃N₄ slab isn't in its lowest form. The values here count from the slab as it was prepared, unless they say otherwise.", "definitions": "Energies are electronic ones, in eV, with no zero-point term. A binding energy, a top and a reaction energy count from the surface and the molecule apart, and are negative where they lie lower. A reaction's top is its highest saddle, or what stands in for one, and its products may lie higher still. Its barrier is that top above the whole molecule's bound state, as it's given. No barrier was searched between that state and the gas or a path's start, so the desorption barrier is taken as the binding's size. A reaction's values are those of the site where its path was followed, and its product may lie lower at another. A table of the fastest reaction's rates takes each method's own fastest at each temperature. But on a layer each reaction's way in from the gas was followed too, and gives the top where it's the harder step. A layer's loss counts from the intact layer, with any co-reactant apart. It's that of one of the better-held molecules, so a weaker one may go sooner, and the last ones later. A method that has no value for it is given r²SCAN+rVV10's in the fates. Those and the uptakes are a freshly dosed layer's, before any co-reactant. A star marks what is bound to the surface, and ·H a molecule or ligand that has taken up a hydrogen.", "rates": {"about": "Rates are by transition-state theory, from each named method's energies on r²SCAN+rVV10's structures, with a value for each temperature. The spread is the range of the methods' logarithms. rev-vdW-DF2 and optB88-vdW are close kin, so their agreement shows little. Gases are ideal, with their translation, rigid rotation, symmetry number and spin. Calculated vibrations are r²SCAN+rVV10's harmonic ones, of the whole molecule and of the surface's light atoms that it engages. A small imaginary one counts as real, and any under 50 cm⁻¹ is raised to that. Estimated vibrations come from a rule of ours, which turns a gas's rigid motions into soft vibrations and is fitted to calculated ones, so their prefactors are only typical ones. On 919 calculated states, most of them outside that fit, it misses the free energy's thermal part by 12% on average (about 13-fold in a rate at 280 °C), and by far more with bulky ligands, so it's shifted to match a like calculated state where there is one. For a bulky precursor that is bonded or reacting on an insulator's layer, that shift instead comes from fits of ours to how tightly its structure is held, made on about 4,000 calculated states. With each face left out in turn, they miss those states' thermal part by 5% on average (about threefold in a rate at 250 °C). They're less sure in the most crowded states, and at a top that is no saddle. On a conductor's layer the same fits are used, and are less sure, since they were made on insulators. They're corrected there by half of their mean miss on the clean face, for that precursor or else for others. Every site is taken to cover 0.2 nm², to match the calculated one, to ignore its neighbours and to trap each molecule that strikes it while it's empty. Desorption follows from that by detailed balance. “At once” marks a constant over kT/h, about 10¹³ s⁻¹, where this theory fails and no spread is given. A reaction's rate is how fast an unreacted site is converted for good, if that were its only reaction. A product can fall back until its by-product leaves, or until a further step uses it up, which is assumed to take a second. Only the time that a site spends unreacted is counted, so a rate can exceed that step's. A layer's group that leaves as a molecule counts as lost only once it's in the gas. An H atom that splits off an arriving molecule on a metal is assumed not to return. The rate includes the wait for a molecule, so it can't exceed the collisions, and methods that all reach that limit may still differ on the barrier. Tunnelling, other conformers and a weakly bound molecule's free gliding are left out, so the spread isn't the whole error. These are single steps on an ideal face, and not rates of growth.", "celsius": [150, 250, 350], "pressures_Pa": {"precursor": 10, "inhibitor": 100, "co-reactant": 100}}, "surfaces": {"Mo(110)": {"is": "bare Mo(110)", "work_function_eV": {"r²SCAN+rVV10": 4.75}}, "Si₃N₄": {"is": "amorphous Si₃N₄ with 4.3 NH₂ and 4.3 NH per nm²", "note": "This is one patch of 1.2 nm² of one glass, whose sites differ from each other and from other patches'. Its top has tetrahedra that share an edge, which may be unusually reactive.", "slab's_band_edges_from_the_vacuum_eV": {"r²SCAN+rVV10": {"highest_filled": -4.53, "lowest_empty": -0.76}, "HSE06-D3(BJ)": {"highest_filled": -5.15, "lowest_empty": -0.75}}}}, "precursor_on_the_clean_surfaces": {"Mo(110)": {"cell": "1.54 nm², 88 atoms before the gas, 3×3 k-points and 510 eV", "whole_molecule": {"held_by": "4 bonds between its N and the face's Mo and 4 bonds between its Mo and the face's Mo", "shortest_distances_Å": {"its N to the face's Mo": 1.97, "its Mo to the face's Mo": 2.65}, "its_most_stretched_bond": "Mo–N, by 18%", "bader_charge_of_the_bound_molecule_e": -1.7, "binding_energy_eV": {"r²SCAN+rVV10": -5.3, "rev-vdW-DF2": -4.66, "optB88-vdW": -4.65, "spread": "0.65 eV (12%)"}, "vibrations": "calculated", "desorption": {"log10_prefactor_per_second_at_250_C": 24.0, "log10_rate_constant_per_second": {"r²SCAN+rVV10": [-39.7, -27.5, -19.2], "rev-vdW-DF2": [-32.1, -21.3, -14.1], "optB88-vdW": [-31.9, -21.2, -14.0], "spread": [7.8, 6.3, 5.2]}}}, "fastest_reaction_by_r²SCAN+rVV10_at_250_C": {"equation": "Mo(NtBu)₂(NMe₂)₂ → Mo(NtBu)(NMe₂)₂* + NtBu*", "sort": "scission of its Mo–NtBu bond", "lengths_at_its_top_Å": {"Mo–N, parting": 3.67}, "bader_charge_of_the_gas's_atoms_at_its_end_e": -1.91, "barrier_eV": {"r²SCAN+rVV10": 0.47, "rev-vdW-DF2": 0.46, "optB88-vdW": 0.43, "spread": "0.04 eV (9%)"}, "reaction_energy_eV": {"r²SCAN+rVV10": -6.19, "rev-vdW-DF2": -5.48, "optB88-vdW": -5.5, "spread": "0.71 eV (11%)"}, "vibrations": "calculated", "log10_prefactor_per_second_at_250_C": 13.8}, "log10_rate_of_the_fastest_reaction_per_site_per_second": {"r²SCAN+rVV10": [4.2, 4.1, 4.1], "rev-vdW-DF2": [4.2, 4.1, 4.1], "optB88-vdW": [4.2, 4.1, 4.1], "spread": [0.0, 0.0, 0.0]}, "other_reactions": [{"equation": "Mo(NtBu)₂(NMe₂)₂ → Mo(NtBu)₂(NMe₂)* + NMe₂*", "doubts": ["Some of these results are doubtful; see the notes after them."], "r²SCAN+rVV10": {"reaction_energy_eV": -5.79}, "notes_on_the_results": {"doubts": ["Its reaction energy is that of a lower form of the product, to which no way was calculated."]}}, {"equation": "Mo(NtBu)₂(NMe₂)₂ → C₁₂H₂₉MoN₄* + H*, by C–H scission", "doubts": ["Some of these results are doubtful; see the notes after them."], "r²SCAN+rVV10": {"reaction_energy_eV": -6.25}, "notes_on_the_results": {"doubts": ["Another proposed path, which might be lower, came to nothing in DFT.", "Its reaction energy is that of a lower form of the product, to which no way was calculated."]}}]}, "Si₃N₄": {"cell": "2.33 nm², 210 atoms before the gas, 1×1 k-points and 510 eV", "whole_molecule": {"held_by": "no bond or hydrogen bond, going by distances", "shortest_distances_Å": {"its Mo to the face's H": 3.03}, "bader_charge_of_the_bound_molecule_e": -0.01, "binding_energy_eV": {"r²SCAN+rVV10": -1.11, "rev-vdW-DF2": -0.93, "optB88-vdW": -1.3, "HSE06-D3(BJ)": -1.22, "ωB97M-V": -1.21, "spread": "0.37 eV (33%)"}, "vibrations": "calculated", "desorption": {"log10_prefactor_per_second_at_250_C": 19.0, "log10_rate_constant_per_second": {"r²SCAN+rVV10": [7.0, 9.3, 10.9], "rev-vdW-DF2": [9.2, 11.1, 12.3], "optB88-vdW": [4.8, 7.5, 9.3], "HSE06-D3(BJ)": [5.7, 8.3, 10.0], "ωB97M-V": [5.8, 8.4, 10.0], "spread": [4.4, 3.6, 3.0]}}}, "fastest_reaction_by_r²SCAN+rVV10_at_250_C": {"equation": "N–H* + Mo(NtBu)₂(NMe₂)₂ → N–Mo(NtBu)₂(NMe₂)* + HNMe₂", "sort": "exchange of its NMe₂ with the face's N–H", "lengths_at_its_top_Å": {"N–H, parting": 1.27, "H–N, forming": 1.35, "Mo–N, forming": 2.37}, "barrier_eV": {"r²SCAN+rVV10": 0.69, "rev-vdW-DF2": 0.7, "optB88-vdW": 0.73, "HSE06-D3(BJ)": 0.72, "ωB97M-V": 0.79, "spread": "0.10 eV (14%)"}, "reaction_energy_with_the_by_product_in_the_gas_eV": {"r²SCAN+rVV10": -0.75, "rev-vdW-DF2": -0.62, "optB88-vdW": -0.9, "HSE06-D3(BJ)": -1.0, "ωB97M-V": -0.89, "spread": "0.38 eV (51%)"}, "desorption_barrier_of_the_by_product_eV": "The products lie under 0.1 eV higher apart than where the path ended, which may be a strained state.", "vibrations": "calculated", "log10_prefactor_per_second_at_250_C": 10.0}, "log10_rate_of_the_fastest_reaction_per_site_per_second": {"r²SCAN+rVV10": [-0.4, -1.3, -1.9], "rev-vdW-DF2": [-2.8, -3.2, -3.5], "optB88-vdW": [1.2, 0.1, -0.8], "HSE06-D3(BJ)": [0.5, -0.6, -1.3], "ωB97M-V": [-0.4, -1.3, -1.9], "spread": [4.0, 3.3, 2.7]}, "other_reactions": [{"equation": "Mo(NtBu)₂(NMe₂)₂ → MoC₁₂H₃₀N₄*, with new covalent bonds, with further changes of bonds", "doubts": ["Some of these results are doubtful; see the notes after them."], "r²SCAN+rVV10": {"reaction_energy_eV": -1.83}, "notes_on_the_results": {"doubts": ["Bonds other than its own changed too, and the energies include that.", "Its reaction energy is that of a lower form of the product, to which no way was calculated."]}}, {"equation": "N–H* + Mo(NtBu)₂(NMe₂)₂ → N–Mo(NtBu)(NHtBu)(NMe₂)₂*", "r²SCAN+rVV10": {"reaction_energy_eV": -0.72}, "notes_on_the_results": {"doubts": ["At 250 °C its product mostly falls back.", "A path with a saddle 0.32 eV lower was passed over, for its poorer product or its other stages."]}}]}}, "inhibitor_on_the_clean_surfaces": {"Mo(110)": {"cell": "1.12 nm², 64 atoms before the gas, 3×3 k-points and 540 eV", "doubts": ["Some of these results are doubtful; see the notes after them."], "whole_molecule": {"held_by": "2 bonds between its Si and the face's Mo and 4 bonds between its O and the face's Mo", "shortest_distances_Å": {"its Si to the face's Mo": 2.6, "its O to the face's Mo": 2.15}, "its_most_stretched_bond": "Si–O, by 22%", "bader_charge_of_the_bound_molecule_e": -0.93, "binding_energy_eV": {"r²SCAN+rVV10": -2.03, "rev-vdW-DF2": -1.76, "optB88-vdW": -1.78, "spread": "0.27 eV (13%)"}, "vibrations": "calculated", "desorption": {"log10_prefactor_per_second_at_250_C": 21.5, "log10_rate_constant_per_second": {"r²SCAN+rVV10": [-2.1, 2.4, 5.5], "rev-vdW-DF2": [1.1, 5.0, 7.6], "optB88-vdW": [0.9, 4.8, 7.5], "spread": [3.2, 2.6, 2.1]}}}, "fastest_reaction_by_r²SCAN+rVV10_at_250_C": {"equation": "Si(nPr)(OMe)₃ → Si(nPr)(OMe)₂* + OMe*", "doubts": ["Some of these results are doubtful; see the notes after them."], "sort": "scission of its Si–OMe bond", "lengths_at_its_top_Å": {"Si–O, parting": 2.57}, "bader_charge_of_the_gas's_atoms_at_its_end_e": -1.19, "barrier_eV": "Its top lies below the bound state that is given.", "top_eV": {"r²SCAN+rVV10": -2.22, "rev-vdW-DF2": -1.93, "optB88-vdW": -1.97, "spread": "0.29 eV (13%)"}, "reaction_energy_eV": {"r²SCAN+rVV10": -3.01, "rev-vdW-DF2": -2.73, "optB88-vdW": -2.78, "spread": "0.28 eV (9%)"}, "vibrations": "calculated", "notes_on_the_results": {"doubts": ["Another proposed path, which might be lower, came to nothing in DFT.", "Its reaction energy is that of a lower form of the product, to which no way was calculated."]}}, "log10_rate_of_the_fastest_reaction_per_site_per_second": {"r²SCAN+rVV10": [5.3, 5.3, 5.2], "rev-vdW-DF2": [5.3, 5.3, 5.2], "optB88-vdW": [5.3, 5.3, 5.2], "spread": [0.0, 0.0, 0.0]}, "other_reactions": [{"equation": "Si(nPr)(OMe)₃ → SiC₅H₁₃O₂* + CH₂O* + H*, in which further bonds part too", "doubts": ["Some of these results are doubtful; see the notes after them."], "r²SCAN+rVV10": {"reaction_energy_eV": -3.41}, "notes_on_the_results": {"doubts": ["Bonds other than its own changed too, and the energies include that.", "Its reaction energy is that of a lower form of the product, to which no way was calculated."]}}], "notes_on_the_results": {"doubts": ["The bound molecule has a bond far longer than in the gas (Si–O, by 22%), so it's only loosely called whole."]}}, "Si₃N₄": {"cell": "1.16 nm², 105 atoms before the gas, 1×1 k-points and 540 eV", "whole_molecule": {"held_by": "3 hydrogen bonds between its O and the face's H", "shortest_distances_Å": {"its O to the face's H": 2.13}, "bader_charge_of_the_bound_molecule_e": -0.01, "binding_energy_eV": {"r²SCAN+rVV10": -0.92, "rev-vdW-DF2": -0.81, "optB88-vdW": -1.1, "HSE06-D3(BJ)": -0.98, "ωB97M-V": -1.02, "spread": "0.29 eV (32%)"}, "vibrations": "calculated", "desorption": {"log10_prefactor_per_second_at_250_C": 19.6, "log10_rate_constant_per_second": {"r²SCAN+rVV10": [10.0, 11.8, 13.1], "rev-vdW-DF2": [11.3, 12.9, "at once"], "optB88-vdW": [7.8, 10.1, 11.6], "HSE06-D3(BJ)": [9.3, 11.3, 12.6], "ωB97M-V": [8.8, 10.9, 12.3], "spread": [3.5, 2.8, null]}}}, "fastest_reaction_by_r²SCAN+rVV10_at_250_C": {"equation": "N–H* + Si(nPr)(OMe)₃ → N–Si(nPr)(OMe)₂* + MeOH", "sort": "exchange of its OMe with the face's N–H", "lengths_at_its_top_Å": {"N–H, parting": 1.06, "Si–O, parting": 2.54, "H–O, forming": 1.56, "Si–N, forming": 1.83}, "barrier_eV": {"r²SCAN+rVV10": 1.37, "rev-vdW-DF2": 1.28, "optB88-vdW": 1.34, "HSE06-D3(BJ)": 1.37, "ωB97M-V": 1.48, "spread": "0.20 eV (15%)"}, "top_eV": {"r²SCAN+rVV10": 0.45, "rev-vdW-DF2": 0.47, "optB88-vdW": 0.24, "HSE06-D3(BJ)": 0.4, "ωB97M-V": 0.47, "spread": "0.23 eV (51%)"}, "reaction_energy_with_the_by_product_in_the_gas_eV": {"r²SCAN+rVV10": -0.14, "rev-vdW-DF2": -0.08, "optB88-vdW": -0.25, "HSE06-D3(BJ)": -0.33, "ωB97M-V": -0.2, "spread": "0.25 eV (179%)"}, "desorption_barrier_of_the_by_product_eV": {"r²SCAN+rVV10": 0.53, "rev-vdW-DF2": 0.48, "optB88-vdW": 0.59, "HSE06-D3(BJ)": 0.5, "ωB97M-V": 0.55, "spread": "0.11 eV (21%)"}, "vibrations": "calculated", "log10_prefactor_per_second_at_250_C": 10.9}, "log10_rate_of_the_fastest_reaction_per_site_per_second": {"r²SCAN+rVV10": [-9.3, -8.2, -7.5], "rev-vdW-DF2": [-9.6, -8.5, -7.7], "optB88-vdW": [-6.8, -6.2, -5.8], "HSE06-D3(BJ)": [-8.7, -7.7, -7.0], "ωB97M-V": [-9.5, -8.4, -7.6], "spread": [2.8, 2.3, 1.9]}}}, "inhibitor_layers": {"Mo(110)": {"form": "a layer of SiC₅H₁₃O₂ and CH₂O from Si(nPr)(OMe)₃, held by Si–Mo and O–Mo bonds (Si(nPr)(OMe)₃ → SiC₅H₁₃O₂* + CH₂O* + ½ H₂)", "doubts": ["Some of these results are doubtful; see the notes after them."], "molecules_in_the_cell": 3, "molecules_per_nm2": 2.0, "height_Å": 6.0, "bonds_to_the_face_of_its_largest_fragment": {"Si–Mo": {"for_each_molecule": 1.0, "mean_Å": 2.5}, "O–Mo": {"for_each_molecule": 1.7, "mean_Å": 2.25}}, "share_of_the_face_hidden_from_above": 0.97, "widest_opening_from_above_Å": 0.8, "widest_opening_with_one_missing_Å": 4.0, "energy_of_adding_the_first_eV": {"r²SCAN+rVV10": -2.9, "rev-vdW-DF2": -2.66, "optB88-vdW": -2.62, "spread": "0.28 eV (10%)"}, "loss_by_heat": {"equation": "C₅H₁₃O₂Si* → C₃H₇* + C₂H₆O₂Si*", "doubts": ["Some of these results are doubtful; see the notes after them."], "top_eV": {"r²SCAN+rVV10": 0.88, "rev-vdW-DF2": 0.86, "optB88-vdW": 0.97, "spread": "0.11 eV (12%)"}, "reaction_energy_eV": {"r²SCAN+rVV10": 0.28, "rev-vdW-DF2": 0.32, "optB88-vdW": 0.47, "spread": "0.19 eV (68%)"}, "vibrations": "calculated and estimated", "log10_rate_of_crossing_its_top_per_molecule_per_second": {"r²SCAN+rVV10": [3.3, 5.1, 6.4], "rev-vdW-DF2": [3.5, 5.3, 6.6], "optB88-vdW": [2.2, 4.3, 5.7], "spread": [1.3, 1.0, 0.9]}, "notes_on_the_results": {"doubts": ["By r²SCAN+rVV10 at 250 °C its product mostly falls back, so its rate of crossing is an upper limit on its decomposing by this path.", "A stretch of its way has no located saddle, and a higher one may lie there.", "In C₅H₁₃O₂Si* → C₃H₇* + C₂H₆O₂Si* nothing was followed to the gas. Its products lie where the path ended, which may be far above their lowest places. So the molecule may decompose nearly as fast as it crosses that top.", "Its molecules also rest on the face by a fully bonded N, O or S. Scissions at that atom weren't searched, so the layer may go far sooner than this."]}}, "loss_by_H₂": {"equation": "C₅H₁₃O₂Si* + H₂ → C₅H₁₄O₂Si + H*", "doubts": ["An estimate of a top's vibrations is raised by 0.07 eV at 500 K, which is the median excess of the calculated ones in like losses.", "Some of these results are doubtful; see the notes after them."], "top_eV": {"r²SCAN+rVV10": 0.94, "rev-vdW-DF2": 0.93, "optB88-vdW": 0.92, "spread": "0.02 eV (2%)"}, "reaction_energy_with_the_by_product_in_the_gas_eV": {"r²SCAN+rVV10": 1.07, "rev-vdW-DF2": 1.0, "optB88-vdW": 1.25, "spread": "0.25 eV (23%)"}, "vibrations": "calculated and estimated", "log10_rate_per_molecule_per_second": {"r²SCAN+rVV10": [-9.4, -6.3, -4.6], "rev-vdW-DF2": [-8.6, -6.1, -4.5], "optB88-vdW": [-8.5, -6.0, -4.4], "spread": [0.9, 0.3, 0.2]}, "notes_on_the_results": {"doubts": ["Its top has no imaginary vibration among the atoms that were moved, so it's very flat, or needs more of the face to move.", "Its saddle is very loose, or another motion's.", "A path with a saddle 1.15 eV lower was passed over, for its poorer product or its other stages.", "The layer is crowded, in that its weakest molecule gains 1.0 eV less than a lone one in r²SCAN+rVV10. Any one molecule's loss can relieve that, so a fast loss may only thin the layer."]}}, "notes_on_the_results": {"doubts": ["A lone molecule's first product reacted further as DFT relaxed it, and the layer is of what it became. In a crowded layer that might not happen.", "The program warned of the cell with 4 molecules (density in vacuum)."]}}, "Si₃N₄": {"no_layer": "No layer was built, since by r²SCAN+rVV10 the whole molecule leaves within a second even at 100 °C, and no reaction that was found would leave a lasting product within an hour at 1 kPa and up to 400 °C."}}, "precursor_on_a_full_layer": {"Mo(110)": {"note": "These take the layer as given, though r²SCAN+rVV10 doesn't show it to stay at 150 or 250 or 350 °C.", "cell": "1.54 nm², with 163 atoms in the slab and its layer, 2×2 k-points and a cutoff of 540 eV", "not_searched": ["The clean face's reaction Mo(NtBu)₂(NMe₂)₂ → C₁₂H₂₉MoN₄* + H*, by C–H scission wasn't searched here."], "whole_molecule": {"held_by": "no bond or hydrogen bond, going by distances", "shortest_distances_Å": {"its Mo to an inhibitor's H": 3.13}, "height_of_its_Mo_above_the_undisturbed_layer's_highest_heavy_atom_Å": 2.3, "bader_charge_of_the_bound_molecule_e": 0.01, "binding_energy_eV": {"r²SCAN+rVV10": -0.9, "rev-vdW-DF2": -0.77, "optB88-vdW": -1.16, "spread": "0.39 eV (43%)"}, "vibrations": "estimated", "desorption": {"log10_prefactor_per_second_at_250_C": 19.7, "log10_rate_constant_per_second": {"r²SCAN+rVV10": [10.3, 12.1, "at once"], "rev-vdW-DF2": [11.9, "at once", "at once"], "optB88-vdW": [7.3, 9.7, 11.3], "spread": [4.6, null, null]}}}, "fastest_reaction_by_r²SCAN+rVV10_at_250_C": {"equation": "Mo(NtBu)₂(NMe₂)₂ → Mo(NtBu)₂(NMe₂)* + NMe₂*", "doubts": ["Some of these results are doubtful; see the notes after them."], "sort": "scission of its Mo–NMe₂ bond", "lengths_at_its_top_Å": {"Mo–N, parting": 2.91}, "barrier_eV": {"r²SCAN+rVV10": 2.74, "rev-vdW-DF2": 2.85, "optB88-vdW": 2.8, "spread": "0.11 eV (4%)"}, "top_eV": {"r²SCAN+rVV10": 1.84, "rev-vdW-DF2": 2.08, "optB88-vdW": 1.65, "spread": "0.43 eV (23%)"}, "reaction_energy_eV": {"r²SCAN+rVV10": 0.6, "rev-vdW-DF2": 0.91, "optB88-vdW": 0.53, "spread": "0.38 eV (63%)"}, "vibrations": "estimated", "log10_prefactor_per_second_at_250_C": 10.6, "notes_on_the_results": {"doubts": ["Its product has a MoC₁₀H₂₄N₃ with no bond to the face or the layer. Whether that would stay wasn't calculated.", "The search moved inhibitors by up to 3.1 Å across the face, and the energies include that. No barrier to those moves was calculated, so the layer may block more than this shows."]}}, "log10_rate_of_the_fastest_reaction_per_site_per_second": {"r²SCAN+rVV10": [-26.5, -22.5, -20.5], "rev-vdW-DF2": [-29.4, -24.9, -23.0], "optB88-vdW": [-24.2, -20.9, -19.9], "spread": [5.2, 4.0, 3.1]}}}, "precursor_on_a_layer_with_one_molecule_missing": {"Mo(110)": {"note": "These take the layer as given, though r²SCAN+rVV10 doesn't show it to stay at 150 or 250 or 350 °C.", "cell": "1.54 nm², with 138 atoms in the slab and its layer, 2×2 k-points and a cutoff of 540 eV", "doubts": ["Some of these results are doubtful; see the notes after them."], "not_searched": ["The clean face's reaction Mo(NtBu)₂(NMe₂)₂ → C₁₂H₂₉MoN₄* + H*, by C–H scission wasn't searched here."], "whole_molecule": {"held_by": "no bond or hydrogen bond, going by distances", "shortest_distances_Å": {"its H to the face's Mo": 2.29}, "height_of_its_Mo_above_the_undisturbed_layer's_highest_heavy_atom_Å": 0.5, "bader_charge_of_the_bound_molecule_e": -0.02, "binding_energy_eV": {"r²SCAN+rVV10": -1.23, "rev-vdW-DF2": -1.05, "optB88-vdW": -1.45, "spread": "0.40 eV (33%)"}, "vibrations": "estimated", "desorption": {"log10_prefactor_per_second_at_250_C": 19.7, "log10_rate_constant_per_second": {"r²SCAN+rVV10": [6.4, 8.9, 10.7], "rev-vdW-DF2": [8.5, 10.7, 12.1], "optB88-vdW": [3.8, 6.9, 8.9], "spread": [4.7, 3.8, 3.2]}}}, "fastest_reaction_by_r²SCAN+rVV10_at_250_C": {"equation": "[CH₂O]* + Mo(NtBu)₂(NMe₂)₂ → NMe₂* + [CH₂O]Mo(NtBu)₂(NMe₂)*, where the inhibitor's group is in square brackets", "doubts": ["Some of these results are doubtful; see the notes after them."], "sort": "an attack at the O that anchors the inhibitor, with a ligand going to the face's Mo", "lengths_at_its_top_Å": {"Mo–N, parting": 2.96, "Mo–O, forming": 2.16}, "barrier_eV": {"r²SCAN+rVV10": 0.85, "rev-vdW-DF2": 1.12, "optB88-vdW": 1.17, "spread": "0.32 eV (38%)"}, "reaction_energy_eV": {"r²SCAN+rVV10": -1.25, "rev-vdW-DF2": -0.88, "optB88-vdW": -1.32, "spread": "0.44 eV (35%)"}, "vibrations": "estimated", "log10_prefactor_per_second_at_250_C": 9.5, "notes_on_the_results": {"doubts": ["By r²SCAN+rVV10 at 250 °C its product mostly falls back, so its rate rests on the assumed further step, and would be higher if that is quicker."]}}, "log10_rate_of_the_fastest_reaction_per_site_per_second": {"r²SCAN+rVV10": [-2.1, -5.2, -7.2], "rev-vdW-DF2": [-6.8, -8.7, -10.2], "optB88-vdW": [-2.9, -4.5, -6.6], "spread": [4.7, 4.2, 3.6]}, "notes_on_the_results": {"doubts": ["The whole precursor also has a lower state between the inhibitors. In r²SCAN+rVV10 it lies at -1.49 eV from the gas, and a held structure on that way in at +2.41. The rates don't wait in it, and so may be too high where it's cool."]}}}, "comparison": {"about": "These are calculated steps on ideal slabs, and no forecast of whether or where a film grows, even where the methods agree. A rule that we built on such steps called 22 of 50 published cases of selective deposition rightly (44%), where always saying “no selectivity” gets 25. What follows comes from the same states as the rates above. The precursor's uptake is how often an empty site gains it for at least a second. Where the bound molecule stays that long, every collision is assumed to count, less any that a calculated saddle before that state turns back. Otherwise it's the collisions times the chance of its likeliest reaction that leaves its central atom there. It has a range where a product can fall back or carry that atom off, or where the whole molecule, if it ignored its neighbours, would fill most sites but leaves within a second, as the further step that uses that state up takes a second or no time. Where r²SCAN+rVV10 has a by-product leave within that second, its calculated exit is the further step, and gives no range. By our own criterion the inhibitor stays where a lone molecule takes the layer's form within 100 s at 100 Pa, and then can't return to the gas within a second. A form that loses an H to a metal, or an acidic one to a bare metallic nitride's N or a metal's adsorbed O (whose hop to the metal is assumed), stays instead unless it's over 0.2 eV uphill in free energy, with that H adsorbed or gone as H₂ at 0.1 Pa, and always where we lack the H's energy. The layer is then taken to be complete, unless heat removes one of its molecules, or takes one over the top of a scission on a metal (other than a β hydrogen's), within a second, which may only thin it, and the precursor then has no rate. Nor has it where a form that wouldn't last crosses such a top, or loses one of two fragments other than H, sooner than it returns to the gas. Otherwise, where no form stays the surface is taken to be clean, though a few molecules may still break there, and where only another form does, whose layer wasn't calculated, the precursor has no rate. A layer is full by our own cut-off on what a further molecule gains, and a missing molecule's site is as it was before the inhibitor came. Further bonds, cross-links and reactions of a molecule's leftover ligands are left out, and only a few sorts of loss were searched. A form that has given off a by-product is assumed not to return, though on a hydroxylated oxide it might, by taking a neighbouring OH's proton.", "the_inhibitor's_fate": {"Mo(110)": {"note": "These leave out a possible way of decomposing, which wasn't searched.", "r²SCAN+rVV10": ["thins or decomposes", "thins or decomposes", "thins or decomposes"], "rev-vdW-DF2": ["thins or decomposes", "thins or decomposes", "thins or decomposes"], "optB88-vdW": ["thins or decomposes", "thins or decomposes", "thins or decomposes"]}, "Si₃N₄": {"r²SCAN+rVV10": ["reacts too slowly to stay", "reacts too slowly to stay", "reacts too slowly to stay"], "rev-vdW-DF2": ["reacts too slowly to stay", "reacts too slowly to stay", "reacts too slowly to stay"], "optB88-vdW": ["reacts too slowly to stay", "reacts too slowly to stay", "reacts too slowly to stay"], "HSE06-D3(BJ)": ["reacts too slowly to stay", "reacts too slowly to stay", "reacts too slowly to stay"], "ωB97M-V": ["reacts too slowly to stay", "reacts too slowly to stay", "reacts too slowly to stay"]}}, "log10_of_the_precursor's_uptake_on_Mo(110)_over_that_on_Si₃N₄": {"without the inhibitor": {"r²SCAN+rVV10": [4.6, 5.5, 6.0], "rev-vdW-DF2": [6.9, 7.3, 7.6], "optB88-vdW": [2.8, 4.0, 4.8], "spread": [4.1, 3.3, 2.8]}}, "at_250_C": {"the inhibitor": "By r²SCAN+rVV10, on Mo(110) the inhibitor thins or decomposes, and on Si₃N₄ it reacts too slowly to stay. On Mo(110) heat breaks up a better-held molecule of the layer in very roughly 10^-5 s (C₅H₁₃O₂Si* → C₃H₇* + C₂H₆O₂Si*, +0.3 eV), though its fragments may rejoin. What that leaves can differ from the calculated gap. On Mo(110) the layer is of what a lone molecule went on to become (Si(nPr)(OMe)₃ → SiC₅H₁₃O₂* + CH₂O* + ½ H₂) after scission of one of its C–H bonds, which might not happen in a crowd.", "without the inhibitor": "By r²SCAN+rVV10, on Mo(110) the precursor binds by 5.3 eV and stays, and is assumed to be taken up at every collision, which is an upper limit, as any barrier on its way in is left out. On Si₃N₄ the precursor is taken up by reacting (N–H* + Mo(NtBu)₂(NMe₂)₂ → N–Mo(NtBu)₂(NMe₂)* + HNMe₂), at about 10^-1 s⁻¹. Its calculated uptake is at least tenfold faster on Mo(110) by all 3 methods. It's over 1 s⁻¹ on both by optB88-vdW."}}, "run_times": {"about": "Measured hours of all the calculations that this pair draws on, most of which other records share. A card is a GPU.", "programs": ["dft", "dft", "PET-MAD-S 1.6.0", "dft-python", "simple-dftd3 1.7"], "r²SCAN+rVV10": {"core_hours": 3592.84, "card_hours": 0.42}, "rev-vdW-DF2": {"core_hours": 313.02}, "optB88-vdW": {"core_hours": 308.84}, "HSE06-D3(BJ)": {"core_hours": 2.07, "card_hours": 0.1}, "ωB97M-V": {"core_hours": 0.23, "card_hours": 0.33}, "searches, and other runs": {"core_hours": 741.55, "card_hours": 0.27}}}